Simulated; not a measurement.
{"title": "Diffusion of Bi through HfB₂, by Hf vacancies", "series": ["Bi in conducting borides, oxides and phosphides, on a metal's site", "Guests in HfB₂, on the Hf site"], "method": "Plane-wave PAW DFT in our DFT code, in a neutral periodic cell of the ideal crystal, of fixed size, at 0 K, with no zero-point energy or spin–orbit coupling. The learned potential PET-OMat-S 1.0 proposed starting structures, and gives none of the values. r²SCAN relaxed them with quicker settings: a 2×2×2 k-mesh, a smearing of 0.2 eV, coarser grids, larger cores for a host's late metals, and plane waves that fade out around 390 eV. r²SCAN's energies are single points at those structures, on a 5×5×5 mesh (interpolated from a coarser one) with that cutoff at 390 eV and a search for lower electronic and magnetic states, and are extrapolated from a smearing of 0.1 eV to none. PBEsol, RPBE and optB86b-vdW gave single points on the coarse mesh, with spin only where r²SCAN has moments and with those structures stretched to each one's own lattice, and take r²SCAN's correction for the mesh.", "search": "The potential found 9 forms and tried 60 paths between them. r²SCAN then made 19 relaxations, screened the saddles that could matter by single points, and made 11 climbing-image elastic bands, from bent starts. No saddle's vibrations were calculated. The search allows one vacancy, within 5.7 Å of the guest, and at most one host atom on a wrong site, so it leaves out clusters of vacancies. This is diffusion through the perfect lattice, while in a real film grain boundaries are often much faster.", "definitions": "The migration barrier is the highest saddle of the lowest path found on which the guest can travel without end, over the defect's lowest form. The pair has to travel as a whole, so the vacancy must also get round the guest, or leave it and come back. A binding energy is positive where the two attract. The activation energies are the highest saddle over the lone guest on its site, with and without the cost of making the vacancy, and hold at low temperature while few guests are paired. But where a vacancy costs less than the binding energy, most guests on these sites are paired in equilibrium, so the one with equilibrium vacancies counts from the pair, and equals the migration barrier. Clusters aren't allowed for. A guest that prefers another sort of site has to pay that difference too. A removed host atom goes to a reservoir at either of two limits. Each is where the host meets that pure element (hexagonal close-packed Hf; α-rhombohedral B) or, if that comes first, where the other element's vacancies cost nothing. Each method has its own limits, which are named as in r²SCAN. These are outer bounds, which ignore antisites, the host's other compounds and any that the guest would form. A relaxation volume is by how much the defect would swell the crystal at a fixed shape (which the bulk modulus also assumes), and directions are on the conventional cell's three axes.", "known_errors": "Against measurements, the main method's activation energies with equilibrium vacancies, taken at a pure element's chemical potential or midway between the two and not at these records' narrower limits, were 51% off on average (2.25 eV, and at worst 101% too high, for Mo in MoSi₂) for 10 cases in TiC, ZrC, NbC, NiAl, MoSi₂, TiSi₂, CoSi₂ and TiN, and 9 were too high. That misses our mark for the values. The other functionals erred alike. The cell's size and the search's limits explain a part. The rest, which wasn't tested, is probably that real samples are off stoichiometry, and diffuse by clusters of defects or along boundaries. So diffusion in a real film may be many decades faster. The barrier wasn't checked apart from the other terms. In tests, a final mesh 1.6 times as dense moved 9 barriers by 0.01 eV on average (0.4% of their size, and 0.03 eV at most), and 21 vacancies' formation energies by 0.03 eV on average (1.4% of their size, and 0.13 eV at most). Cells of twice the size moved 14 barriers by 0.09 eV on average (3.0% of their size, and 0.39 eV at most), and 12 vacancies' formation energies by 0.07 eV on average (2.3% of their size, and 0.29 eV at most). VASP in our DFT code's place moved 7 barriers by 0.01 eV on average (0.3% of their size, and 0.02 eV at most), and 4 vacancies' formation energies by 0.01 eV on average (0.3% of their size, and 0.02 eV at most). The search can miss a lower path or form. Of 53 routes that a test searched again, twice as hard and with other potentials, 4 ended with a saddle or a resting form over 0.1 eV lower, and 2 with one that much higher, by up to 23% of the barrier. Binding energies are less sure in proportion. The denser mesh moved 7 of them by 0.03 eV on average (9% of their size, and 0.06 eV at most), and the larger cells moved 10 by 0.04 eV (10%, and 0.14 eV at most).", "doubts": ["Some of these results are doubtful; see the notes after them."], "host": {"name": "HfB₂", "structure": "AlB₂ type", "space_group": "P6/mmm (191)", "r²SCAN lattice constants, Å": [3.137, 3.137, 3.479], "r²SCAN bulk modulus, GPa": 258, "supercell": "192 sites, at least 12.55 Å from their images", "formation energy, eV per atom": {"r²SCAN": -1.07, "PBEsol": -1.08, "RPBE": -0.98, "optB86b-vdW": -1.04}, "r²SCAN mean Bader charges, e": {"Hf": 1.7, "B": -0.85}, "r²SCAN chemical potentials, in eV from the pure elements'": {"Hf-rich": {"Hf": 0.0, "B": -1.6}, "B-rich": {"Hf": -3.21, "B": 0.0}}}, "values": {"migration barrier, eV": {"r²SCAN": 5.83, "PBEsol": 5.99, "RPBE": 5.69, "optB86b-vdW": 5.81}, "vacancy's formation energy, eV": {"against pure Hf": {"r²SCAN": 4.62, "PBEsol": 5.1, "RPBE": 4.33, "optB86b-vdW": 4.76}, "Hf-rich": {"r²SCAN": 4.62, "PBEsol": 5.1, "RPBE": 4.33, "optB86b-vdW": 4.76}, "B-rich": {"r²SCAN": 1.41, "PBEsol": 1.86, "RPBE": 1.39, "optB86b-vdW": 1.63}}, "activation energy with equilibrium vacancies, eV": {"Hf-rich": {"r²SCAN": 9.94, "PBEsol": 10.61, "RPBE": 9.56, "optB86b-vdW": 10.1}, "B-rich": {"r²SCAN": 6.73, "PBEsol": 7.38, "RPBE": 6.63, "optB86b-vdW": 6.97}}, "binding energy of the lowest pair, eV": {"r²SCAN": 0.51, "PBEsol": 0.48, "RPBE": 0.45, "optB86b-vdW": 0.47}, "activation energy at a fixed concentration of vacancies, eV": {"r²SCAN": 5.32, "PBEsol": 5.51, "RPBE": 5.24, "optB86b-vdW": 5.34}, "r²SCAN binding energy of a pair 5.43 Å apart, partly with the quicker settings, eV": -0.04, "the path's highest hop that moves the guest": {"in which": "the guest moves 2.5 Å", "its top over the lowest pair, eV": {"r²SCAN": 1.15, "PBEsol": 1.28, "RPBE": 1.33, "optB86b-vdW": 1.26}}, "directions": "That barrier is for travel within the (0 0 1) plane or any equivalent. A vacancy that goes further than 5.7 Å from the guest wasn't tried, and might open more directions at that barrier.", "migration barrier in all three dimensions (an upper bound), eV": {"r²SCAN": 8.96, "PBEsol": 9.07, "RPBE": 8.44, "optB86b-vdW": 8.82}, "agreement": "r²SCAN, PBEsol, RPBE and optB86b-vdW put the migration barrier from 5.69 to 5.99 eV, a spread of 5% of r²SCAN's value."}, "rates": {"about": "Each is log₁₀ of a rate in s⁻¹, as ν exp(−E/kT) with that functional's energy. ν is 4 THz, the frequency in a sine-shaped well of the limiting hop's r²SCAN height, length and mass. That leaves out the entropy and the number of equivalent hops, which can add two or more decades, and an error of 0.1 eV is 0.75 decades at 400 °C.", "one pair's passages over the highest saddle": {"100 °C": {"r²SCAN": -66.2, "PBEsol": -68.3, "RPBE": -64.2, "optB86b-vdW": -65.9}, "400 °C": {"r²SCAN": -31.1, "PBEsol": -32.3, "RPBE": -30.0, "optB86b-vdW": -30.9}, "800 °C": {"r²SCAN": -14.8, "PBEsol": -15.5, "RPBE": -14.1, "optB86b-vdW": -14.7}}}, "the lowest form, in r²SCAN": {"form": "The guest is on a site of Hf, 0.32 Å from its centre. Empty site: Hf (2.8 Å from the guest).", "guest's nearest atoms' distances, Å": {"B": [2.45, 2.45, 2.45, 2.45, 2.62, 2.62, 2.63, 2.63, 2.77, 2.77, 2.77, 2.77], "Hf": [3.0, 3.0]}, "guest's Bader charge, e": 0.94, "guest's Bader volume, Å³": 16.6, "guest's moment, μB": 0.0, "relaxation volume, Å³": 6.2, "atoms around the guest (x y z from it, Å)": "B 0.16 -1.59 1.87; B 0.16 -1.59 -1.87; B -1.46 -0.65 1.86; B -1.46 -0.65 -1.87; B 1.76 -0.65 1.83; B 1.76 -0.65 -1.83; B -1.44 1.20 1.83; B -1.44 1.20 -1.83; B 1.74 1.18 1.80; B 1.74 1.18 -1.80; B 0.15 2.10 1.80; B 0.15 2.10 -1.80; Hf 1.72 -2.46 0.00; Hf -2.99 0.26 0.00; Hf 3.28 0.27 0.00; Hf -1.41 2.98 0.00; Hf 1.71 2.96 0.00"}, "the highest saddle, in r²SCAN": {"on a hop in which": "an atom of Hf moves 3.12 Å", "that atom's nearest atoms' distances, Å": {"B": [2.17, 2.17, 2.33, 2.33, 2.73, 2.73, 2.74, 2.74], "Bi": [2.65]}, "guest's nearest atoms' distances, Å": {"B": [2.43, 2.43, 2.52, 2.52, 2.52, 2.52, 2.72, 2.72, 2.73, 2.73, 3.03, 3.03], "Hf": [2.65, 2.88, 2.89, 3.11, 3.13]}, "guest's Bader charge, e": 0.6, "guest's Bader volume, Å³": 16.2, "guest's moment, μB": 0.0, "relaxation volume, Å³": 12.4, "atoms around the guest (x y z from it, Å)": "B 1.32 -0.75 1.90; B 1.32 -0.75 -1.90; B -0.31 -1.66 1.86; B -0.31 -1.66 -1.86; B 1.29 1.11 1.86; B 1.29 1.11 -1.86; Hf -2.29 1.33 0.00; B -1.91 -0.68 1.81; B -1.91 -0.68 -1.81; B -0.36 2.01 1.81; B -0.36 2.01 -1.81; Hf 1.29 -2.57 0.00; Hf 2.88 0.18 0.00; B -1.87 1.09 2.11; B -1.87 1.09 -2.11; Hf -1.89 -2.47 0.00; Hf 1.20 2.89 0.00"}, "path": {"about": "Energies here are r²SCAN's with the quicker settings, over form A, which is the lowest with the final ones. These hops can be repeated without end, and each round advances the guest by 1.57 Å along [0 1 0] on average.", "forms": {"A": {"energy, eV": 0.0, "form": "The guest is on a site of Hf, 0.32 Å from its centre. Empty site: Hf (2.8 Å from the guest)."}}, "hops": [{"from": "A", "to": "A", "in which": "an atom of Hf moves 3.12 Å", "top, eV": 5.81}, {"from": "A", "to": "A", "in which": "the guest moves 2.5 Å", "top, eV": 1.24}]}, "notes_on_the_results": {"doubts": ["A host atom's hop limits the path, and atoms can take wrong sites well under its top. Cycles with two host atoms on wrong sites weren't tried, so the barrier is an upper bound."]}, "run_times": ["r²SCAN relaxation of the perfect supercell, in our DFT code (192 atoms): 156 s on 16 vCPUs (AMD EPYC).", "r²SCAN single points at the full cutoff, on the fine mesh with a search for lower electronic states, and on the coarse mesh, in our DFT code, 2 runs (191 to 192 atoms): 618 to 820 s each on 32 vCPUs (AMD EPYC, Intel Xeon).", "single points in PBEsol, RPBE, optB86b-vdW, in our DFT code, 2 runs (191 to 192 atoms): 311 to 330 s each on 8 vCPUs (AMD EPYC).", "relaxations of a reference crystal or molecule in each functional, in our DFT code, 8 runs (2 to 36 atoms): 8 to 50 s each on 8 vCPUs (AMD EPYC, Intel Xeon 6975P-C).", "a search for forms and paths with the learned potential PET-OMat-S 1.0, which only proposes structures (191 atoms): 1,381 s on 8 vCPUs (AMD EPYC).", "a stretch of the search for the lowest path, which is many r²SCAN relaxations and elastic bands, in our DFT code (191 atoms): 448 s on one H100.", "r²SCAN single points at the full cutoff, on the fine mesh with a search for lower electronic states, and on the coarse mesh, in our DFT code, 5 runs (191 to 192 atoms): 40 to 53 s each on one H100.", "single points in PBEsol, RPBE, optB86b-vdW, in our DFT code, 2 runs (191 to 192 atoms): 12 to 42 s each on one H100.", "a search for single sites' forms with the learned potential PET-OMat-S 1.0, which only proposes structures, 2 runs (191 to 192 atoms): 100 to 1,089 s each on 4 vCPUs (AMD EPYC).", "r²SCAN relaxations of one site, in our DFT code, 2 runs (191 to 192 atoms): 166 to 290 s each on 8 vCPUs (AMD EPYC, AMD EPYC 9755)."]}